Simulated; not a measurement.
{"material": "amorphous SiO₂/largely crystalline HfO₂ with an oxide layer of 75% Rb and 25% Ta", "family": "dipole layers between amorphous silica and largely crystalline hafnia", "design": {"dopant": "Ta", "codopant": "Rb", "share": 75}, "added_cations_1e14_per_cm2": {"Rb": 5.44, "Ta": 1.81}, "method": "Learned potentials made this structure. NEP89 quenched the two films, and PET-MAD relaxed them, and then, with every mass set to 25 u, melted the middle of the stack at 5000 K, held it at 3200 K for 4.5 ps, cooled it to 1400 K in 9 ps and then to 100 K, and relaxed it. r²SCAN at 500 eV (PAW, Γ point, dipole correction) then relaxed it for up to 12 steps, towards 0.12 eV/Å. Atoms tagged 0 stayed where the potentials put them, and those tagged 2 moved as one body. The undoped stacks' and crystalline oxides' values were calculated beforehand in the DFT code, with the same PAW files. A threshold shift is the vacuum step of a blank, which is the same stack with a layer of HfO₂, less this stack's.", "check_against_measurements": "This method missed its check: for six elements, differences between mean shifts were 0.32 V off, where 0.25 was allowed and predicting no change gives 0.44. That supports a large change's direction, and not its size. The other quantities are unchecked. No measured shift was compared for Rb.", "limits": "There is no silicon channel, gate metal or fixed charge, and the layer was put at the interface by hand. The potentials have no explicit long-range electrostatics. PET-MAD's energies favour large dipoles more than r²SCAN's do, so it probably exaggerates differences between layers. The slab's free faces can set its gap. The melt's height is fixed by an assumed volume for each oxide, which the added thickness mostly repeats.", "note": "This is one small glass. Its step scatters from glass to glass by 0.6 to 1.2 V, depending on the layer, so only the mean of many is a prediction. A state's shares are as the DFT code divides it among the atoms, and another division would give other shares.", "zero_of_the_shifts": "The blank only adds HfO₂ to HfO₂, which should shift nothing, yet its vacuum step lies 0.26 ± 0.05 V from that of the stack with no layer, for an unknown cause. So the zero of these shifts is unsure by about that much, and those from the blank were mostly more negative than the measured ones.", "threshold_shift_of_all_cells_V": {"mean": -1.514, "standard_error": 0.102, "cells": 122, "mean_from_the_stack_with_no_layer": -1.242}, "r2SCAN": {"vacuum_step_hafnia_less_silica_eV": 1.732, "slab_gap_eV": 2.497, "highest_filled_state_shares": {"Si": 0.0, "O": 0.94, "Hf": 0.04, "Ta": 0.0, "Rb": 0.02}, "lowest_empty_state_shares": {"Si": 0.25, "O": 0.72, "Hf": 0.0, "Ta": 0.0, "Rb": 0.04}, "threshold_shift_V": -3.212, "largest_force_left_eV_per_angstrom": 0.043, "dopants": {"Rb": {"effective_coordination_number": 5.55, "oxygen_bond_angstrom": 2.876, "share_of_its_oxygens_on_Si": 0.45, "share_of_its_oxygens_on_Hf": 0.55}, "Ta": {"effective_coordination_number": 4.74, "oxygen_bond_angstrom": 1.935, "share_of_its_oxygens_on_Si": 0.18, "share_of_its_oxygens_on_Hf": 0.73}}, "Si_O_Si_bridges": 46, "oxygens_on_one_Si": 4, "O_O_bonds": 0}, "structure_from_the_learned_potentials": {"cell_angstrom": [10.5, 10.5, 29.0], "elements": "Si O Si O O O O O O Si O O Si O O O Si O O O Si O O O Si O O O O O Si O Si Si Si Si Si Si O O O O O Si Si O O O Si O O Si O Si Si O O Si O Si O O O O Si O O O O O Si O O Hf O O O O O O O O Hf Hf O Hf O O Hf O O O O O O O O O Hf Hf Hf Hf Hf Hf Hf O Hf O O O O O Hf Hf Hf Hf O O O Hf O O O Hf O O O Hf O O O O O Hf Hf O O O O Hf O Hf O O Ta Rb O Rb O Rb O Rb Rb O O O Rb O Ta O", "tags": "0010100110000100011111110000010100001110001101101101011001100100011011102112212211121121212121122212121112211112112122112222112222121221121212211111111111111111", "positions_angstrom": [[4.132, 8.754, 5.841], [2.688, 8.373, 5.139], [8.846, 10.388, 12.371], [7.721, 10.191, 6.202], [8.017, 9.069, 11.771], [3.812, 10.216, 6.448], [1.936, 1.716, 5.959], [3.857, 3.166, 9.96], [3.406, 9.073, 12.257], [5.612, 3.394, 6.552], [0.353, 2.418, 8.049], [10.269, 0.332, 6.555], [8.254, 7.881, 8.376], [9.414, 3.028, 10.178], [8.756, 3.938, 7.811], [3.432, 5.638, 8.259], [9.342, 2.672, 8.642], [1.532, 1.776, 10.371], [2.038, 6.811, 12.057], [6.285, 2.704, 10.84], [3.372, 7.648, 11.577], [5.715, 5.142, 10.338], [8.288, 3.737, 12.337], [1.237, 6.266, 9.688], [0.407, 1.832, 6.51], [3.043, 1.366, 8.228], [9.001, 9.326, 8.359], [4.945, 4.82, 6.129], [0.233, 7.231, 5.46], [9.93, 7.291, 11.502], [9.237, 6.753, 5.899], [3.327, 7.805, 9.936], [8.638, 3.799, 6.184], [2.546, 6.866, 8.884], [3.883, 5.871, 6.704], [1.753, 7.31, 5.986], [0.718, 6.333, 11.218], [7.103, 2.563, 12.309], [3.799, 0.763, 10.97], [9.83, 2.774, 5.683], [2.514, 5.866, 5.809], [5.71, 3.415, 8.157], [0.088, 2.474, 12.467], [0.752, 1.202, 11.683], [7.04, 8.724, 5.983], [5.604, 4.742, 12.986], [10.082, 0.164, 11.3], [8.46, 1.379, 8.164], [5.416, 3.635, 9.793], [7.751, 1.081, 12.043], [4.424, 7.41, 6.729], [8.332, 7.546, 11.363], [5.634, 8.903, 5.178], [5.875, 5.8, 11.851], [9.732, 3.584, 11.657], [9.16, 6.843, 7.522], [8.917, 5.226, 5.471], [3.062, 1.752, 9.845], [7.881, 7.368, 9.818], [3.354, 1.25, 6.66], [6.888, 8.104, 7.504], [0.178, 4.888, 11.706], [7.098, 3.296, 5.887], [4.581, 2.198, 6.148], [8.854, 0.055, 7.314], [1.803, 0.582, 12.704], [6.491, 2.574, 13.782], [1.863, 7.658, 7.606], [7.354, 6.507, 12.124], [4.778, 6.985, 11.939], [3.356, 0.166, 12.513], [8.114, 7.74, 5.236], [9.124, 1.453, 23.807], [3.761, 0.582, 16.023], [2.754, 5.022, 20.155], [6.315, 1.451, 23.857], [9.125, 4.955, 23.805], [8.194, 6.645, 18.13], [1.385, 3.202, 22.045], [3.881, 8.452, 23.808], [5.306, 4.943, 20.013], [0.015, 0.188, 17.932], [4.502, 7.226, 16.449], [10.42, 10.2, 23.434], [4.365, 2.79, 15.481], [4.151, 3.203, 19.729], [3.876, 1.458, 23.803], [0.358, 3.214, 18.141], [7.753, 1.452, 22.334], [8.018, 1.464, 20.161], [3.916, 6.701, 21.848], [3.704, 8.954, 15.874], [9.131, 8.454, 23.808], [2.83, 3.36, 18.183], [6.778, 4.525, 16.187], [3.872, 4.955, 23.808], [6.314, 4.951, 23.858], [3.91, 3.209, 21.848], [6.774, 4.818, 18.481], [5.17, 6.702, 23.434], [6.928, 8.308, 18.255], [2.504, 4.953, 22.332], [9.434, 3.154, 19.689], [9.354, 6.826, 19.796], [4.089, 6.67, 19.703], [6.636, 3.202, 22.044], [10.422, 6.702, 23.429], [4.438, 5.677, 15.215], [7.882, 8.341, 20.199], [5.248, 1.267, 19.82], [0.059, 1.485, 20.024], [9.162, 3.201, 21.85], [6.671, 1.479, 18.43], [1.506, 1.468, 18.32], [7.752, 4.952, 22.334], [3.915, 10.144, 19.753], [9.164, 10.201, 21.85], [1.066, 4.953, 23.855], [0.115, 5.219, 19.562], [9.442, 10.279, 19.595], [1.065, 1.451, 23.861], [6.322, 8.454, 23.859], [6.639, 10.201, 22.042], [5.165, 3.202, 23.432], [8.082, 3.082, 18.175], [5.214, 8.674, 19.23], [6.64, 6.704, 22.047], [5.172, 10.2, 23.432], [1.389, 10.203, 22.046], [3.915, 10.199, 21.851], [7.823, 10.157, 18.204], [9.165, 6.704, 21.848], [1.974, 1.433, 16.259], [2.508, 8.453, 22.334], [2.501, 1.453, 22.335], [2.725, 1.495, 20.169], [5.559, 3.217, 18.254], [1.391, 6.704, 22.04], [5.569, 0.713, 16.926], [10.416, 3.201, 23.434], [3.052, 0.041, 18.028], [7.757, 8.452, 22.335], [1.072, 8.451, 23.857], [2.886, 8.403, 20.249], [1.561, 4.861, 18.296], [6.553, 9.98, 14.532], [8.042, 4.888, 20.154], [6.215, 10.336, 9.831], [3.015, 6.475, 17.972], [8.812, 6.282, 15.427], [5.562, 6.496, 18.144], [9.53, 1.653, 15.766], [1.949, 3.818, 14.693], [9.225, 10.218, 13.866], [0.914, 5.478, 16.722], [4.104, 0.554, 13.846], [1.144, 8.465, 16.995], [10.388, 8.446, 19.513], [5.524, 4.052, 14.906], [6.348, 8.042, 16.337]]}, "structure_after_r2SCAN": {"cell_angstrom": [10.5, 10.5, 29.0], "elements": "Si O Si O O O O O O Si O O Si O O O Si O O O Si O O O Si O O O O O Si O Si Si Si Si Si Si O O O O O Si Si O O O Si O O Si O Si Si O O Si O Si O O O O Si O O O O O Si O O Hf O O O O O O O O Hf Hf O Hf O O Hf O O O O O O O O O Hf Hf Hf Hf Hf Hf Hf O Hf O O O O O Hf Hf Hf Hf O O O Hf O O O Hf O O O Hf O O O O O Hf Hf O O O O Hf O Hf O O Ta Rb O Rb O Rb O Rb Rb O O O Rb O Ta O", "tags": "0010100110000100011111110000010100001110001101101101011001100100011011102112212211121121212121122212121112211112112122112222112222121221121212211111111111111111", "positions_angstrom": [[4.132, 8.754, 5.841], [2.688, 8.373, 5.139], [8.897, 10.383, 12.24], [7.721, 10.191, 6.202], [8.044, 9.064, 11.664], [3.812, 10.216, 6.448], [1.936, 1.716, 5.959], [3.875, 3.185, 9.957], [3.403, 9.032, 12.166], [5.612, 3.394, 6.552], [0.353, 2.418, 8.049], [10.269, 0.332, 6.555], [8.254, 7.881, 8.376], [9.416, 3.032, 10.164], [8.756, 3.938, 7.811], [3.432, 5.638, 8.259], [9.342, 2.672, 8.642], [1.553, 1.852, 10.358], [2.049, 6.765, 12.028], [6.329, 2.682, 10.751], [3.386, 7.592, 11.557], [5.77, 5.168, 10.222], [8.297, 3.718, 12.317], [1.233, 6.257, 9.666], [0.407, 1.832, 6.51], [3.043, 1.366, 8.228], [9.001, 9.326, 8.359], [4.945, 4.82, 6.129], [0.233, 7.231, 5.46], [9.939, 7.253, 11.476], [9.237, 6.753, 5.899], [3.354, 7.777, 9.914], [8.638, 3.799, 6.184], [2.546, 6.866, 8.884], [3.883, 5.871, 6.704], [1.753, 7.31, 5.986], [0.727, 6.296, 11.205], [7.115, 2.537, 12.237], [3.803, 0.72, 10.856], [9.83, 2.774, 5.683], [2.514, 5.866, 5.809], [5.71, 3.415, 8.157], [0.082, 2.423, 12.438], [0.769, 1.184, 11.625], [7.04, 8.724, 5.983], [5.65, 4.566, 12.753], [10.115, 0.167, 11.139], [8.46, 1.379, 8.164], [5.436, 3.641, 9.777], [7.81, 1.08, 11.91], [4.424, 7.41, 6.729], [8.346, 7.523, 11.337], [5.634, 8.903, 5.178], [5.9, 5.759, 11.767], [9.741, 3.555, 11.653], [9.16, 6.843, 7.522], [8.917, 5.226, 5.471], [3.072, 1.779, 9.829], [7.903, 7.316, 9.792], [3.354, 1.25, 6.66], [6.888, 8.104, 7.504], [0.198, 4.848, 11.685], [7.098, 3.296, 5.887], [4.581, 2.198, 6.148], [8.854, 0.055, 7.314], [1.828, 0.526, 12.602], [6.492, 2.448, 13.69], [1.863, 7.658, 7.606], [7.354, 6.495, 12.086], [4.782, 6.913, 11.908], [3.378, 0.12, 12.392], [8.114, 7.74, 5.236], [8.977, 1.312, 23.434], [3.633, 0.422, 15.77], [2.594, 4.904, 19.765], [6.168, 1.309, 23.484], [8.978, 4.814, 23.432], [8.051, 6.5, 17.786], [1.238, 3.06, 21.673], [3.733, 8.31, 23.435], [5.144, 4.816, 19.661], [-0.138, 0.064, 17.55], [4.386, 7.101, 16.107], [10.272, 10.058, 23.061], [4.259, 2.69, 15.249], [4.0, 3.069, 19.365], [3.728, 1.316, 23.43], [0.226, 3.087, 17.797], [7.605, 1.311, 21.962], [7.885, 1.312, 19.796], [3.769, 6.559, 21.476], [3.581, 8.816, 15.512], [8.984, 8.312, 23.435], [2.69, 3.251, 17.802], [6.663, 4.465, 15.954], [3.725, 4.814, 23.436], [6.167, 4.81, 23.486], [3.763, 3.067, 21.476], [6.626, 4.704, 18.183], [5.022, 6.56, 23.061], [6.795, 8.178, 17.911], [2.357, 4.812, 21.96], [9.294, 3.011, 19.345], [9.222, 6.694, 19.438], [3.931, 6.558, 19.342], [6.488, 3.061, 21.672], [10.275, 6.561, 23.057], [4.311, 5.548, 14.859], [7.748, 8.212, 19.815], [5.102, 1.136, 19.485], [-0.08, 1.337, 19.657], [9.014, 3.059, 21.478], [6.543, 1.353, 18.132], [1.352, 1.327, 17.979], [7.605, 4.811, 21.961], [3.777, 10.013, 19.403], [9.017, 10.059, 21.477], [0.918, 4.811, 23.483], [-0.026, 5.083, 19.226], [9.302, 10.13, 19.221], [0.918, 1.31, 23.488], [6.174, 8.312, 23.487], [6.491, 10.06, 21.669], [5.017, 3.061, 23.059], [7.953, 2.94, 17.829], [5.069, 8.577, 18.835], [6.493, 6.562, 21.675], [5.025, 10.059, 23.06], [1.241, 10.061, 21.673], [3.768, 10.057, 21.478], [7.69, 10.024, 17.818], [9.018, 6.562, 21.475], [1.851, 1.311, 15.91], [2.36, 8.312, 21.961], [2.354, 1.311, 21.962], [2.578, 1.366, 19.784], [5.433, 3.08, 17.927], [1.244, 6.562, 21.667], [5.42, 0.552, 16.65], [10.268, 3.059, 23.061], [2.874, -0.125, 17.679], [7.61, 8.311, 21.962], [0.924, 8.309, 23.484], [2.752, 8.264, 19.87], [1.413, 4.74, 17.963], [6.647, 9.987, 14.47], [7.914, 4.747, 19.8], [6.214, 10.32, 9.862], [2.894, 6.342, 17.586], [8.699, 6.158, 15.186], [5.431, 6.393, 17.815], [9.418, 1.731, 15.536], [1.887, 3.722, 14.559], [9.339, 10.192, 13.707], [0.727, 5.4, 16.406], [4.213, 0.51, 13.647], [0.973, 8.366, 16.545], [10.25, 8.305, 19.112], [5.425, 3.938, 14.706], [6.238, 7.883, 15.97]]}, "run_times": ["melt and quench of 2 cells with the learned potential PET-MAD, 64 runs (160 atoms): 2,483 to 6,581 s each on 4 vCPUs (AMD EPYC, Intel Xeon).", "r²SCAN relaxation, 122 runs (160 atoms): 119 to 1,539 s each on 16 vCPUs (AMD EPYC, Intel Xeon).", "HSE06 single point, 3 runs (160 atoms): 380 to 467 s each on 16 vCPUs (AMD EPYC)."]}